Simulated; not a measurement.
{"material": "amorphous Si₁O₀.₄₄N₁.₀₄ on monolayer MoS₂", "family": "amorphous insulators on monolayer channels", "design": {"channel": "MoS2", "host": "Si", "guest": null, "share": 0.5, "nitrogen": 0.7}, "what": "one periodic stack of amorphous Si₁O₀.₄₄N₁.₀₄ and monolayer MoS₂, with two interfaces", "formula": "Mo12H8N60O26S24Si56", "method": "A stack is periodic, with one perfect trigonal prismatic sheet of 12 formula units between the two faces of a film of the insulator. The film was melted and quenched alone by the learned potential PET-MAD, with every mass set to 25 u, and four hydrogens on each face, which extra anions balance (two H₂O in an oxide). Restraints kept it within 21 Å, the anions apart, and each hydrogen on an anion near its face. That potential, with D3's dispersion, laid the sheet on the film and set the stack's height. Then r²SCAN+rVV10 relaxed its atoms for up to about eight steps at Γ, and r²SCAN at one other k-point lined up the sheet and the film's middle by the potentials at their atoms. The insulator's edges are medians over 5 cells of the glass alone, which PET-MAD quenched and r²SCAN relaxed. They are from PBE0 with 1/ε∞ of exact exchange, in one snapshot of PET-MAD's zero-point and 300 K vibrations. The sheet is cut from the 2H crystal, as r²SCAN+rVV10 relaxes that. Its edges are the free sheet's in HSE06, each moved as spin–orbit coupling moves r²SCAN's. The code is our DFT code, but for the crystal, the spin–orbit shifts and the glass's ε∞, which are VASP's.", "check_against_measurements": {"summary": "This method failed its check, against 20 barriers for holes by photoemission on MoS₂ and WS₂ of one or more layers. A change of insulator was 1.31 eV off (root mean square), where 0.5 was allowed and predicting no change gives 1.28. The values were 1.0 eV off, and the worst, one each of TiO₂ and ZnO, 2.5 eV. Three changes of channel on silica were 0.95 eV off, against 0.57. Six conduction edges by internal photoemission were from 0.4 eV too low to 1.4 eV too high. These figures are from before hydrogen was tethered to the anions in the melt. The channel's gap, which the barrier for electrons subtracts, is unchecked, as are the density, the permittivity and the bonds.", "properties": {}}, "caveats": ["The barriers rest on the dipoles of the film's faces, which the potential and the assumed amount of hydrogen set, and the standard errors leave that out. The potential feels no long-range field, and nothing keeps a film unpolarised. So a stack's barriers are for the film's middle, between faces whose own can differ by 2 eV. An insulator that is grown on a sheet may meet it quite differently, and its screening of the sheet's gap isn't included.", "A stack has a gap if r²SCAN gives it over 0.3 eV at its one k-point. The others are averaged in, and the mean is unsound if they are the majority.", "By our own rule, a cell is partly crystallised if its cations' strongest Bragg peak is over half a perfect crystal's. Glassy ones have 0.15 to 0.4 of it, and some lie between.", "The hybrid's gaps of these glasses can miss those of real films by about 2 eV either way. Silica's is 9.9 eV against a measured 8.9 (Afanas'ev and Stesmans, 2000).", "The quick quench leaves defects in some films, such as molecules of water, or silicon with under four anions."], "this_stack": {"electron_barrier_ev": null, "hole_barrier_ev": null, "r2scan_gap_at_one_k_point_ev": 0.056}, "mean_of_all_stacks": {"electron_barrier_ev": null, "hole_barrier_ev": null, "percent_with_a_gap": 43.75}, "partly_crystallised": false, "strongest_bragg_peak_of_the_cations": 0.217, "closest_pair_across_without_hydrogen": {"atoms": "S–O", "angstrom": 3.17}, "hydrogens_on_no_anion": 0, "oxygens_with_two_or_more_hydrogens": 0, "silicons_with_under_four_anions": 5, "quench_ps": 14.4, "structure_from_learned_potential": {"lattice_angstrom": [[11.0, 0.0, 0.0], [-5.5, 9.526, 0.0], [0.0, 0.0, 26.962]], "sites_fractional": [["Mo", 0.1646, 0.6536, 0.0568], ["S", 0.8296, 0.3206, 0.9989], ["S", 0.8317, 0.3217, 0.1144], ["Mo", 0.331, 0.9877, 0.0576], ["S", 0.9977, 0.6551, 0.9995], ["S", 0.9981, 0.6539, 0.1137], ["Mo", 0.1646, 0.1543, 0.0573], ["S", 0.8289, 0.82, 0.0008], ["S", 0.8319, 0.8219, 0.1159], ["Mo", 0.3305, 0.4871, 0.0575], ["S", 0.9967, 0.1523, 0.9995], ["S", 0.9983, 0.1563, 0.1148], ["Mo", 0.4976, 0.8204, 0.0584], ["S", 0.1652, 0.4878, 0.999], ["S", 0.162, 0.4854, 0.1136], ["Mo", 0.4981, 0.3213, 0.0575], ["S", 0.1645, 0.9872, 0.9999], ["S", 0.1648, 0.9883, 0.1153], ["Mo", 0.6639, 0.6537, 0.0587], ["S", 0.3316, 0.3214, 0.9997], ["S", 0.3311, 0.321, 0.1151], ["Mo", 0.8308, 0.9874, 0.0581], ["S", 0.4988, 0.6544, 0.0009], ["S", 0.496, 0.6531, 0.1161], ["Mo", 0.6645, 0.1544, 0.0573], ["S", 0.3325, 0.8216, 1.0], ["S", 0.3295, 0.8207, 0.1151], ["Mo", 0.8302, 0.4872, 0.0568], ["S", 0.4974, 0.1538, 0.0], ["S", 0.498, 0.1547, 0.115], ["Mo", 0.9975, 0.8213, 0.0575], ["S", 0.6638, 0.4893, 0.0002], ["S", 0.6647, 0.4865, 0.1154], ["Mo", 0.9968, 0.3206, 0.0563], ["S", 0.664, 0.9859, 0.0009], ["S", 0.6649, 0.9892, 0.1157], ["Si", 0.9556, 0.8242, 0.6083], ["N", 0.0226, 0.3813, 0.2712], ["N", 0.0914, 0.6127, 0.3158], ["O", 0.6768, 0.8208, 0.4718], ["O", 0.5138, 0.3839, 0.2758], ["Si", 0.8089, 0.811, 0.5406], ["N", 0.2658, 0.9296, 0.8156], ["N", 0.0394, 0.5564, 0.7012], ["Si", 0.5489, 0.9992, 0.5862], ["O", 0.2223, 0.4613, 0.7231], ["Si", 0.4273, 0.8186, 0.422], ["Si", 0.0593, 0.5544, 0.2542], ["O", 0.9516, 0.1248, 0.872], ["N", 0.0028, 0.9612, 0.644], ["Si", 0.7355, 0.8929, 0.4188], ["N", 0.5337, 0.6149, 0.3269], ["N", 0.6826, 0.4258, 0.8002], ["Si", 0.9853, 0.8861, 0.7692], ["O", 0.3183, 0.6441, 0.6538], ["N", 0.8838, 0.0586, 0.4323], ["O", 0.1997, 0.1038, 0.8837], ["N", 0.1171, 0.0328, 0.4838], ["N", 0.5109, 0.3772, 0.7189], ["O", 0.7693, 0.4692, 0.463], ["Si", 0.0703, 0.4408, 0.3318], ["N", 0.7764, 0.5776, 0.3241], ["Si", 0.4986, 0.2507, 0.5795], ["Si", 0.8719, 0.7088, 0.3658], ["N", 0.6602, 0.3247, 0.5489], ["N", 0.1739, 0.9743, 0.3856], ["N", 0.4242, 0.7972, 0.3002], ["O", 0.9545, 0.8734, 0.8897], ["N", 0.5774, 0.8516, 0.3886], ["N", 0.1499, 0.2222, 0.4296], ["Si", 0.9025, 0.6236, 0.4696], ["N", 0.9639, 0.6705, 0.6201], ["N", 0.1119, 0.8992, 0.7303], ["O", 0.6946, 0.645, 0.7467], ["Si", 0.6706, 0.7784, 0.7472], ["N", 0.4416, 0.0639, 0.5627], ["N", 0.9607, 0.6214, 0.2332], ["Si", 0.1352, 0.0131, 0.3266], ["Si", 0.0529, 0.4764, 0.5195], ["N", 0.6206, 0.6907, 0.5471], ["O", 0.1773, 0.8378, 0.4674], ["Si", 0.2733, 0.9075, 0.7538], ["Si", 0.2734, 0.6991, 0.3283], ["N", 0.6838, 0.0616, 0.8877], ["Si", 0.179, 0.3968, 0.4294], ["O", 0.0746, 0.0273, 0.8091], ["O", 0.4749, 0.6948, 0.8878], ["Si", 0.5592, 0.7942, 0.3262], ["Si", 0.7645, 0.4142, 0.854], ["N", 0.9709, 0.8329, 0.3096], ["N", 0.5867, 0.8018, 0.7019], ["Si", 0.7759, 0.2968, 0.5826], ["Si", 0.0066, 0.1657, 0.3886], ["Si", 0.5193, 0.3628, 0.8316], ["Si", 0.2297, 0.1133, 0.4335], ["Si", 0.2174, 0.2888, 0.5771], ["N", 0.4857, 0.9469, 0.6463], ["N", 0.0111, 0.0748, 0.3375], ["Si", 0.1552, 0.8133, 0.4076], ["N", 0.3737, 0.2273, 0.8036], ["N", 0.0399, 0.3371, 0.3813], ["O", 0.9213, 0.7496, 0.8052], ["Si", 0.2035, 0.4459, 0.2582], ["Si", 0.8879, 0.0853, 0.7493], ["N", 0.2265, 0.1898, 0.7058], ["Si", 0.8784, 0.1442, 0.553], ["Si", 0.4999, 0.1246, 0.4483], ["Si", 0.8677, 0.9151, 0.3271], ["O", 0.7073, 0.6844, 0.8734], ["O", 0.8666, 0.3947, 0.6267], ["Si", 0.4329, 0.063, 0.6663], ["Si", 0.9137, 0.5324, 0.6636], ["Si", 0.8257, 0.1611, 0.8521], ["N", 0.2548, 0.519, 0.3205], ["O", 0.5306, 0.8702, 0.5518], ["O", 0.2719, 0.3503, 0.2477], ["N", 0.9981, 0.6, 0.5148], ["Si", 0.1997, 0.5977, 0.7097], ["Si", 0.5614, 0.6549, 0.8481], ["N", 0.2668, 0.0009, 0.644], ["N", 0.9727, 0.6866, 0.4089], ["N", 0.4025, 0.0727, 0.7279], ["N", 0.9854, 0.2055, 0.7126], ["Si", 0.7374, 0.3246, 0.4929], ["O", 0.4794, 0.4873, 0.8366], ["N", 0.8496, 0.9156, 0.7528], ["Si", 0.0772, 0.8736, 0.5011], ["O", 0.8454, 0.3211, 0.855], ["N", 0.3992, 0.1916, 0.4436], ["Si", 0.5144, 0.542, 0.5773], ["Si", 0.3772, 0.2195, 0.7385], ["O", 0.8704, 0.5752, 0.8763], ["N", 0.311, 0.777, 0.7278], ["Si", 0.1515, 0.3018, 0.6949], ["Si", 0.2443, 0.5203, 0.6089], ["Si", 0.3423, 0.2765, 0.2858], ["O", 0.4176, 0.7293, 0.4727], ["N", 0.8042, 0.815, 0.3807], ["Si", 0.8649, 0.718, 0.8619], ["N", 0.7561, 0.4887, 0.69], ["N", 0.1256, 0.8645, 0.5613], ["Si", 0.4492, 0.8092, 0.6854], ["N", 0.5571, 0.4425, 0.6083], ["N", 0.0634, 0.2195, 0.5409], ["Si", 0.5468, 0.7728, 0.5106], ["Si", 0.2748, 0.0222, 0.5819], ["O", 0.5927, 0.7585, 0.8017], ["N", 0.3436, 0.4815, 0.5663], ["O", 0.3347, 0.3331, 0.342], ["Si", 0.2577, 0.0693, 0.8303], ["N", 0.3123, 0.1994, 0.5716], ["Si", 0.0027, 0.0939, 0.4867], ["N", 0.5983, 0.33, 0.8812], ["Si", 0.8749, 0.6761, 0.2723], ["N", 0.7244, 0.9014, 0.2993], ["Si", 0.0326, 0.0348, 0.8693], ["N", 0.7319, 0.1215, 0.5868], ["O", 0.4358, 0.96, 0.4415], ["N", 0.8849, 0.3193, 0.5292], ["Si", 0.0672, 0.6748, 0.5719], ["N", 0.2567, 0.1047, 0.2857], ["N", 0.5451, 0.2253, 0.6405], ["N", 0.2692, 0.7513, 0.3889], ["N", 0.1751, 0.3494, 0.6321], ["N", 0.8951, 0.7638, 0.4961], ["N", 0.1408, 0.5663, 0.5758], ["O", 0.3401, 0.5025, 0.4091], ["N", 0.86, 0.9883, 0.5309], ["N", 0.724, 0.6509, 0.2453], ["O", 0.8103, 0.1189, 0.7936], ["N", 0.1422, 0.4621, 0.4756], ["N", 0.6672, 0.1916, 0.4556], ["Si", 0.1439, 0.0142, 0.68], ["N", 0.2048, 0.5748, 0.2216], ["Si", 0.593, 0.3879, 0.663], ["Si", 0.6208, 0.5466, 0.2936], ["Si", 0.6763, 0.4913, 0.7439], ["Si", 0.3775, 0.4938, 0.3519], ["H", 0.9251, 0.605, 0.1978], ["H", 0.2896, 0.6659, 0.2111], ["H", 0.7282, 0.96, 0.2699], ["H", 0.6997, 0.6705, 0.2115], ["H", 0.607, 0.0865, 0.8883], ["H", 0.6429, 0.9565, 0.8894], ["H", 0.5718, 0.312, 0.9173], ["H", 0.4116, 0.7209, 0.873]]}, "structure_after_r2scan": {"lattice_angstrom": [[11.0, 0.0, 0.0], [-5.5, 9.526, 0.0], [0.0, 0.0, 26.962]], "sites_fractional": [["Mo", 0.1986, 0.5879, 0.0556], ["S", 0.8647, 0.255, 0.9975], ["S", 0.8651, 0.2543, 0.1136], ["Mo", 0.3645, 0.9218, 0.0558], ["S", 0.0318, 0.5879, 0.9977], ["S", 0.0323, 0.5879, 0.1132], ["Mo", 0.1984, 0.088, 0.0556], ["S", 0.8637, 0.7531, 0.9983], ["S", 0.8655, 0.7555, 0.1139], ["Mo", 0.365, 0.4213, 0.0558], ["S", 0.0316, 0.0878, 0.9976], ["S", 0.0317, 0.0885, 0.1134], ["Mo", 0.532, 0.7549, 0.0555], ["S", 0.1989, 0.4216, 0.9974], ["S", 0.198, 0.4209, 0.1134], ["Mo", 0.5316, 0.2549, 0.0563], ["S", 0.1979, 0.9213, 0.9975], ["S", 0.1981, 0.9216, 0.1137], ["Mo", 0.698, 0.588, 0.0565], ["S", 0.3656, 0.2551, 0.9979], ["S", 0.3643, 0.2545, 0.1139], ["Mo", 0.8648, 0.9214, 0.0556], ["S", 0.5323, 0.5878, 0.998], ["S", 0.5308, 0.5883, 0.114], ["Mo", 0.6983, 0.0881, 0.0555], ["S", 0.365, 0.7554, 0.9978], ["S", 0.3654, 0.7552, 0.1133], ["Mo", 0.8653, 0.4212, 0.0559], ["S", 0.5312, 0.0887, 0.998], ["S", 0.5317, 0.0878, 0.1138], ["Mo", 0.0318, 0.7548, 0.0557], ["S", 0.699, 0.4224, 0.9988], ["S", 0.6988, 0.4213, 0.1143], ["Mo", 0.0317, 0.2549, 0.0554], ["S", 0.6984, 0.9212, 0.9975], ["S", 0.6984, 0.9217, 0.1135], ["Si", 0.9504, 0.8417, 0.6083], ["N", 0.0127, 0.3983, 0.2717], ["N", 0.0857, 0.6327, 0.3146], ["O", 0.6719, 0.8471, 0.4731], ["O", 0.5052, 0.4012, 0.2749], ["Si", 0.8024, 0.828, 0.5398], ["N", 0.2546, 0.9452, 0.8163], ["N", 0.0342, 0.5734, 0.699], ["Si", 0.5399, 0.0145, 0.587], ["O", 0.2131, 0.4769, 0.7239], ["Si", 0.4198, 0.8346, 0.4219], ["Si", 0.0511, 0.5713, 0.2532], ["O", 0.9427, 0.1404, 0.8749], ["N", 0.9927, 0.9751, 0.645], ["Si", 0.7277, 0.9103, 0.4184], ["N", 0.5254, 0.6312, 0.3263], ["N", 0.6725, 0.4399, 0.8016], ["Si", 0.9755, 0.9022, 0.7709], ["O", 0.311, 0.6601, 0.6547], ["N", 0.8765, 0.0763, 0.4311], ["O", 0.1906, 0.1171, 0.8855], ["N", 0.1098, 0.0486, 0.4828], ["N", 0.5032, 0.3924, 0.7198], ["O", 0.7629, 0.4866, 0.4631], ["Si", 0.0622, 0.4597, 0.3318], ["N", 0.769, 0.5955, 0.3233], ["Si", 0.4911, 0.2676, 0.5803], ["Si", 0.8659, 0.7264, 0.3653], ["N", 0.6517, 0.3419, 0.549], ["N", 0.1698, 0.9918, 0.3851], ["N", 0.417, 0.8137, 0.2999], ["O", 0.944, 0.8881, 0.8911], ["N", 0.5688, 0.8654, 0.3886], ["N", 0.1417, 0.237, 0.4295], ["Si", 0.8973, 0.6406, 0.4689], ["N", 0.9544, 0.6853, 0.6192], ["N", 0.1031, 0.9174, 0.7315], ["O", 0.6852, 0.6607, 0.7493], ["Si", 0.6608, 0.7938, 0.7497], ["N", 0.4337, 0.08, 0.5638], ["N", 0.9547, 0.6412, 0.232], ["Si", 0.1286, 0.0293, 0.3262], ["Si", 0.0455, 0.4911, 0.5208], ["N", 0.6141, 0.7079, 0.5468], ["O", 0.1707, 0.8542, 0.4671], ["Si", 0.2636, 0.9245, 0.7546], ["Si", 0.266, 0.7142, 0.3281], ["N", 0.6727, 0.0691, 0.8894], ["Si", 0.1732, 0.4115, 0.4296], ["O", 0.0648, 0.0433, 0.8109], ["O", 0.469, 0.7054, 0.8921], ["Si", 0.5522, 0.8095, 0.326], ["Si", 0.7522, 0.4281, 0.8562], ["N", 0.9644, 0.8505, 0.31], ["N", 0.5767, 0.8153, 0.7035], ["Si", 0.7649, 0.3119, 0.5831], ["Si", 0.9999, 0.1843, 0.3877], ["Si", 0.5083, 0.3784, 0.8323], ["Si", 0.2248, 0.1287, 0.4331], ["Si", 0.2123, 0.3071, 0.5779], ["N", 0.4781, 0.9636, 0.6473], ["N", 0.0058, 0.0928, 0.3371], ["Si", 0.1495, 0.8304, 0.4071], ["N", 0.3626, 0.242, 0.8044], ["N", 0.0361, 0.3584, 0.3822], ["O", 0.9142, 0.7657, 0.8067], ["Si", 0.1915, 0.4583, 0.2573], ["Si", 0.8778, 0.1022, 0.7515], ["N", 0.2176, 0.2065, 0.7062], ["Si", 0.8675, 0.1642, 0.5506], ["Si", 0.4948, 0.1419, 0.4475], ["Si", 0.861, 0.9329, 0.3272], ["O", 0.6983, 0.6995, 0.8734], ["O", 0.8568, 0.4097, 0.6271], ["Si", 0.4245, 0.0799, 0.6672], ["Si", 0.9034, 0.5484, 0.6628], ["Si", 0.8151, 0.1748, 0.8553], ["N", 0.2461, 0.5344, 0.3195], ["O", 0.5214, 0.8841, 0.5532], ["O", 0.2609, 0.3632, 0.2477], ["N", 0.9961, 0.6169, 0.5132], ["Si", 0.1948, 0.614, 0.7097], ["Si", 0.5511, 0.6695, 0.8495], ["N", 0.2581, 0.0173, 0.6445], ["N", 0.9668, 0.7028, 0.4083], ["N", 0.3929, 0.0892, 0.7287], ["N", 0.9761, 0.2214, 0.7141], ["Si", 0.7284, 0.342, 0.4931], ["O", 0.4683, 0.5029, 0.8363], ["N", 0.8395, 0.9321, 0.7551], ["Si", 0.0708, 0.8906, 0.5007], ["O", 0.8316, 0.3334, 0.8591], ["N", 0.3941, 0.2102, 0.4446], ["Si", 0.5086, 0.5597, 0.5777], ["Si", 0.3677, 0.2358, 0.7394], ["O", 0.8602, 0.5894, 0.878], ["N", 0.3011, 0.793, 0.7281], ["Si", 0.1417, 0.3167, 0.6957], ["Si", 0.2361, 0.5362, 0.6098], ["Si", 0.3347, 0.2922, 0.2854], ["O", 0.4098, 0.7455, 0.473], ["N", 0.7975, 0.8318, 0.3811], ["Si", 0.8559, 0.7326, 0.8632], ["N", 0.7491, 0.5072, 0.6909], ["N", 0.1175, 0.8804, 0.5614], ["Si", 0.4418, 0.8269, 0.6864], ["N", 0.5503, 0.4599, 0.6091], ["N", 0.0547, 0.2342, 0.5403], ["Si", 0.539, 0.7903, 0.511], ["Si", 0.2673, 0.0391, 0.5824], ["O", 0.58, 0.7744, 0.8034], ["N", 0.3371, 0.4988, 0.5678], ["O", 0.3263, 0.3485, 0.3417], ["Si", 0.246, 0.0852, 0.8313], ["N", 0.3048, 0.2163, 0.5723], ["Si", 0.9987, 0.1135, 0.4836], ["N", 0.585, 0.3456, 0.8824], ["Si", 0.8673, 0.6938, 0.2716], ["N", 0.7175, 0.9192, 0.2997], ["Si", 0.0231, 0.0501, 0.8719], ["N", 0.7224, 0.1369, 0.5857], ["O", 0.4279, 0.977, 0.4402], ["N", 0.8769, 0.3354, 0.5296], ["Si", 0.0606, 0.6916, 0.5711], ["N", 0.2507, 0.1198, 0.2851], ["N", 0.5386, 0.2426, 0.6412], ["N", 0.2614, 0.7647, 0.3889], ["N", 0.165, 0.3648, 0.6326], ["N", 0.888, 0.7793, 0.4958], ["N", 0.1333, 0.5827, 0.5765], ["O", 0.3315, 0.5198, 0.4084], ["N", 0.8569, 0.0088, 0.5296], ["N", 0.716, 0.6672, 0.2443], ["O", 0.804, 0.1382, 0.7962], ["N", 0.1394, 0.4643, 0.4808], ["N", 0.6616, 0.2075, 0.4562], ["Si", 0.1353, 0.0308, 0.6806], ["N", 0.1927, 0.585, 0.2196], ["Si", 0.5852, 0.4052, 0.6639], ["Si", 0.6131, 0.5632, 0.2929], ["Si", 0.6679, 0.5075, 0.7453], ["Si", 0.3688, 0.5094, 0.351], ["H", 0.9189, 0.626, 0.1967], ["H", 0.2776, 0.6746, 0.2078], ["H", 0.7222, 0.9809, 0.2711], ["H", 0.6912, 0.6807, 0.2096], ["H", 0.5905, 0.0862, 0.8881], ["H", 0.6385, 0.9654, 0.8925], ["H", 0.5544, 0.3246, 0.918], ["H", 0.3978, 0.7255, 0.881]]}, "definitions": "The barrier for holes is the channel's valence edge less the insulator's, and that for electrons is the insulator's conduction edge less the channel's. By our own rule, the glass's valence edge passes over one filled level for every 20 anions, which in oxides usually puts it 0.2 to 0.7 eV under the highest, and with nitrogen can put it further. Its conduction edge passes over up to as many empty levels that are spread over fewer than ten atoms.", "notes_on_the_results": {"why_null": "Most of this design's stacks have no gap, so charge can cross their interfaces and pin the line-up. The mean barriers are left null, as are those of each stack with no gap."}, "run_times": ["r²SCAN and HSE06 on the channel in our DFT code, 2 runs (3 to 12 atoms): 8 to 30 s each on 16 vCPUs (AMD EPYC, Intel Xeon).", "melt, quench and vibrations of the glass with PET-MAD, 6 runs (129 atoms): 2,822 to 3,154 s each on 4 vCPUs (AMD EPYC).", "r²SCAN relaxation of the glass in our DFT code, 5 runs (129 atoms): 83 to 142 s each on 16 vCPUs (AMD EPYC, Intel Xeon).", "levels of the glass in our DFT code, once with HSE06 and twice with dielectric-dependent PBE0, 5 runs (129 atoms): 141 to 441 s each on 16 vCPUs (AMD EPYC, Intel Xeon).", "r²SCAN relaxation of the glass in our DFT code, with no result: 363 s on 16 vCPUs (Intel Xeon).", "melt and quench of the film with PET-MAD, 16 runs (150 atoms): 1,749 to 3,215 s each on 4 vCPUs (AMD EPYC).", "relaxation of the sheet on the film with PET-MAD and D3, 16 runs (186 atoms): 266 to 916 s each on 4 vCPUs (AMD EPYC, Intel Xeon).", "r²SCAN+rVV10 relaxation of the stack in our DFT code, 16 runs (186 atoms): 59 to 168 s each on 16 vCPUs (AMD EPYC)."]}